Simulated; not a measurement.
{"formula": "ErVO4", "space_group": "I4_1/amd", "property": "the elastic constants, and the bulk, shear and Young's moduli", "method": {"name": "small strains, starting from the crystal as relaxed in vdW-DF3-opt2", "program": "VASP 6.6.1", "run_in": "vdW-DF3-opt2", "as_run": ["VASP strained the relaxed crystal, in vdW-DF3-opt2."], "in_general": "The cell is strained slightly along each independent direction, its atoms are relaxed, and the elastic constants are read from the stresses, in the ground state's own method and magnetic order. The moduli are Hill's means for a dense polycrystal at 0 K. They say how a perfect crystal gives at first, and nothing of when it yields or breaks. Our DFT code, VASP or ABINIT gives the forces and stresses, and our own scripts fit the constants to them. Outside our DFT code they also relax the atoms, and they correct VASP's stress for its cutoff.", "caveats": ["Our PAW files hold the 4f electrons of Er in the core, as those of a trivalent ion, so its 4f moments and levels are left out unless a method treats that shell by name."]}, "notes": ["VASP strained the relaxed crystal, in vdW-DF3-opt2."], "caution": "Some of these results are doubtful; see the notes after them.", "structure": {"origin_choice": 2, "cell": {"a": 7.073, "c": 6.24}, "sites": [["Er", "4a", 0, 0.75, 0.125], ["V", "4b", 0, 0.25, 0.375], ["O", "16h", 0, 0.064, 0.1992]], "relaxed_in": "vdW-DF3-opt2", "starting_structure": "a measured one from the Crystallography Open Database"}, "values": {"bulk_modulus_in_GPa": 145, "shear_modulus_in_GPa": 54, "Young's_modulus_in_GPa": 145}, "notes_on_the_results": {"notes": ["Elastic constants in GPa (atoms relaxed under strains of about 1%, x along a and y in the plane of a and b): C₁₁ = 267, C₁₂ = 54.1, C₁₃ = 88.9, C₃₃ = 319, C₄₄ = 47.8, C₆₆ = 19.5.", "A polycrystal, by Hill's mean: bulk modulus 145 GPa, shear modulus 54.4 GPa, Young's modulus 145 GPa, Poisson's ratio 0.33. The crystal is so anisotropic that the mean is only a rough guide, since Reuss's and Voigt's bounds put the shear modulus between 44.4 and 64.5 GPa."]}, "run_times": {"this_calculation": ["The learned potential PET-OMat, finite-difference Hessian to precondition DFT's relaxation, 4 runs (12 atoms): 10 s each on 4 vCPUs (AMD EPYC), summing to 40 s.", "VASP, vdW-DF3-opt2 relaxation in a fixed cell for the elastic constants, 4 runs (12 atoms, 5×5×5 k-mesh): from 2.7 min (3 steps) to 5.1 min (4 steps) on 16 vCPUs (AMD EPYC), summing to 16 min.", "Together these used 4.4 vCPU-hours."]}}